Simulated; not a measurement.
{"formula": "Ni4GaAl3", "space_group": "R3", "property": "optical response and colour of a metal", "method": {"name": "r²SCAN", "program": "dft", "known_error": "In our tests on 21 metals, its reflectance near 633 nm missed the measured one by 4 percentage points in the median, but by 19 to 28 in copper, TiN and AuAl₂, and in an earlier test by 38 in VN."}, "notes": ["The spectrum is that of independent particles, without local fields or spin–orbit coupling. The free electrons' damping isn't calculated, but taken as 0.1 eV. The transitions between bands are smeared by 0.1 eV, and their lifetimes, which would smooth peaks and dips, are left out.", "A reflectance is a flat surface's at normal incidence, and the colour is that of its mirror reflection in daylight. They and ε are means over polarisations. The film is free-standing and has that mean ε, and the sunlight is AM1.5G. The sphere is far smaller than the wavelength, and a value for a range is a mean over photon energy. The dip is the lowest clear local minimum from 390 to 750 nm, and its place is only rough.", "The lowest plasmon is taken as the first energy at which ε₁ rises through zero with an ε₂ under 2, or under 5 if that zero is sharp. The strongest peak of energy loss can lie far higher. Over 8 eV ε₁ often grazes zero, so the plasmon can be many eV wide, and another zero could have counted. Its energy hasn't been tested against measurement."], "caution": "The crystal's structure or ground state is in some doubt; see the notes after the results.", "structure": {"cell": {"a": 6.488, "c": 7.921}, "sites": [["Ni", "3a", 0, 0, 0], ["Ni", "9b", 0.0263, 0.7636, 0.4723], ["Ga", "3a", 0, 0, 0.6983], ["Al", "9b", 0.1049, 0.3972, 0.9053]], "relaxed_in": "r²SCAN", "starting_structure": "a calculated one from the Open Quantum Materials Database"}, "values": {"unscreened_plasma_energy_of_free_electrons_eV": 2.91, "polarisation_of_plasmon_and_onset": "none, as they are those of the mean ε", "lowest_plasmon_eV": 18.43, "interband_onset_eV": null, "reflectance_percent": {"450 nm": 54, "550 nm": 51, "633 nm": 43, "650 nm": 44}, "permittivity_at_633_nm": {"ε1": 6.5, "ε2": 14}, "dip_in_reflectance": {"wavelength_nm": 630, "reflectance_percent": 43}, "interband_ε2": {"0.5 eV": 25, "0.75 eV": 56, "1 eV": 39, "1.25 eV": 33, "1.5 eV": 26, "2 eV": 15, "3 eV": 14, "5 eV": 10}, "colour_CIELAB": {"L*": 76, "a*": -5, "b*": -4, "C*": 6}, "sunlight_absorbed_by_an_opaque_piece_percent": 45, "daylight_through_a_10_nm_film_percent": 22, "width_of_hyperbolic_range_eV": 0.0, "absorption_of_a_small_sphere_in_water_um2_per_um3": {"400 to 700 nm": 13, "700 to 1350 nm": 5.1}, "mean_interband_ε2_from_800_to_2500_nm": 39}, "ground_state": {"method": "r²SCAN", "program": "dft", "energy_above_hull_meV_per_atom": 27, "magnetic_order": "none"}, "notes_on_the_results": {"notes": ["The free electrons' plasma energy is 2.91 eV (2.9 across c and 3.0 along c). The mean ε₁ first rises through zero at 0.39 eV, but with an ε₂ of 28 that is too damped to count as a plasmon. The lowest zero that is sharp, or has little loss, is the plasmon at 18.43 eV.", "Up to 8 eV, the mean ε₂ of the transitions between bands has local peaks of 55 at 0.8 eV, 22 at 2.4 eV and 15 at 4.2 eV. It is already over 1 at 0.3 eV, the lowest energy that is looked at, so no onset is given. A clear window, in which it stays under 1 just above the plasmon, is looked for only where the plasmon lies under 5 eV.", "Between 0.5 and 5 eV, a small sphere of it in water absorbs with its most prominent peak at 3.72 eV, where its cross-section for each volume is 32 μm² per μm³ and ε is 0.97 + 11i for the polarisation that absorbs most. By 5 eV that cross-section has risen further, to 49. The sphere's plasmon needs ε₁ near −3.5 and a small ε₂.", "From 1.36 eV to 1.78 eV, ε₁ is negative for one polarisation and positive for another, and that is the widest of several such stretches. But to count as hyperbolic it has to be larger in size than ε₂ in both, and no such range is 0.05 eV wide. Within that stretch it comes nearest at 1.67 eV, where ε is −1.6 + 20i across c and 1.8 + 22i along c.", "The remaining notes are on the crystal's structure and ground state.", "Another structure of this formula, one from Alexandria in space group P4/mmm, lies 19 meV per atom below the crystal."]}, "run_times": {"this_property": ["r²SCAN single point with independent-particle optics (8 atoms, 648 k-points, 101 bands, k·p interpolation between the k-points): 2.4 min on 4 vCPUs (Intel Xeon)."]}}